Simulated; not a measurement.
{"step": "RhF* + H* → Rh* + HF*", "face": "RhAl(110)", "about": "Part of a network of reactions for the thermal atomic layer deposition of RhAl on itself. The slab was cut from the crystal at rev-vdW-DF2's lattice (a = 2.990 Å), and is 6.4 Å thick, with its lowest 50% of atoms held and Al and Rh outermost. In rev-vdW-DF2 it had the lowest surface energy of 8 endings of 5 low-index faces that aren't polar, each in its smallest cell, at chemical potentials midway between those of the film's equilibria with its two neighbouring solids. In rev-vdW-DF2's tests of this slab with Cl, CO and an adatom, a finer k-mesh than the energies' moved an energy of adsorption by up to 0.04 eV (2.3%), a wider cell (where the site was the same) by 0.009 eV (0.5%), and more held layers by 0.06 eV (3.7%), where the percentages are of those energies' mean size.", "method": "Plane-wave PAW DFT in our DFT code. rev-vdW-DF2 made the structures and vibrations, from starts that learned potentials proposed, and r²SCAN+rVV10, optB88-vdW and RPBE are single points on those structures. optB88-vdW is close kin to rev-vdW-DF2, so their agreement shows little, and RPBE has no dispersion, so it binds large fragments too weakly. A star marks what is adsorbed. Each fragment is alone in its cell on a clean face, where a film that grows is crowded and rough. Energies are electronic, with no zero-point energy unless they say so. The slab is Al32Rh32, with its lowest 32 atoms held, in a cell of 1.01 nm² by 25 Å, with a dipole correction. Its k-mesh is 2×2 shifted for structures and 3×3 for energies, which are extrapolated from a Gaussian smearing of 0.2 eV. Each energy had a search for lower electronic states. rev-vdW-DF2's also tested for a magnet, and the other methods have spin only where it found one. Wavenumbers are with the slab held still, so by the reduced mass the stretch of a bond to one of its atoms is too low, by up to about half where that atom is much the lighter. Reactants and products are each at their lowest found, and apart, from runs that aren't among those timed here. Atoms count as bonded within 1.22 times the sum of their covalent radii plus 0.1 Å, and hollows of different stacking aren't told apart.", "search": "The learned potential PET-MAD began 18 scans and 40 guesses with the bonds half made, and refined the lowest, which it also tried at 24 other places. Another learned potential climbed from 32 copies of the lowest tops. DFT tried 3 of the lowest paths, and a lower one may exist. Moves between sites and conformers are taken to be faster than the step. One calculator jumped between all these structures, which is the likely cause of any warning on its trajectory's energy.", "known_errors": ["Against 15 barriers of small molecules on Ru, Rh, Ir and NiAl, derived from measurements (three are those of functionals that match molecular beams, one of them RPBE), the mean absolute error was 0.41 eV (46% of the mean size) in rev-vdW-DF2, 0.50 (55%) in r²SCAN+rVV10, 0.35 (39%) in optB88-vdW and 0.16 (18%) in RPBE. On average rev-vdW-DF2 put the 7 from the gas 0.56 eV (77%) too low, the 5 splittings on the surface 0.29 eV (31%) too low and the 3 recombinations 0.28 eV (22%) too high. In rev-vdW-DF2, 29 differences between them of over 0.2 eV (0.87 on average) were 58% off, and 86% had the right sign. So rev-vdW-DF2 missed our pass mark (0.2 eV and 25%, with differences under 50% off and 85% right in sign). RPBE met it. Trends between faces are barely tested. No measured case had a halogen, a precursor or a large ligand, or was on Mo or a silicide.", "In all 26 whole reactions that were checked against tabulated enthalpies (of metal halides, carbonyls and RuO₄), all four methods put the way from the gaseous precursor to the film too far uphill, by a mean 1.6 to 1.9 eV a molecule (47% to 57% of the mean size). Their spread doesn't show this error, and how it's shared among the steps is unknown.", "A random 162 steps were searched again on PET-MAD alone, about three times as hard and from another seed. In rev-vdW-DF2 its top was over 0.1 eV lower (about 14% of a typical barrier) in 24, and that much higher in 11. Only 10 of the lower ones were converged saddles that lead to the products, and those were at most 0.5 eV lower.", "As a test of the program alone, VASP made r²SCAN+rVV10 single points on the same structures for 1099 steps of smaller fragments without spin. Its barriers differed from our DFT code's by a mean 0.004 eV (0.6% of their mean size), and by at most 0.03."], "outcome": "The top is a saddle that was converged on DFT's forces, with a negative curvature along its mode. DFT relaxations from its two sides gave the structures before and after it. Those could stop at 0.05 eV/Å, so either may be a shelf and no true minimum. It's the highest point of a path of several stages, not all of which DFT followed.", "top_above_the_reactants_eV": {"rev-vdW-DF2": 0.63, "r²SCAN+rVV10": 0.67, "optB88-vdW": 0.63, "RPBE": 0.66, "range": "0.04 eV, 6% of their mean size (0.04 eV without RPBE)"}, "reaction_energy_eV": {"rev-vdW-DF2": 0.54, "r²SCAN+rVV10": 0.66, "optB88-vdW": 0.51, "RPBE": 0.36, "range": "0.30 eV, 58% of their mean size (0.15 eV without RPBE)", "signs": "agree"}, "rates": {"about": "By transition-state theory, at kT/h over the highest in free energy of the top and the two sides, with no tunnelling, diffusion or count of equivalent paths. Where two fragments meet, a constant is per site, and is to be multiplied by both coverages. The adsorbate's atoms vibrate harmonically on a rigid slab, with imaginary modes and those under 50 cm⁻¹ raised to that, which understates the entropy of what is loosely bound.", "°C": [200, 300, 400], "forward": {"rev-vdW-DF2_zero_point_change_to_the_top_eV": -0.05, "rev-vdW-DF2_prefactor_over_the_top_at_300_°C_per_s": "4.2e+12", "log10_rate_constant_per_s": {"rev-vdW-DF2": [6.4, 7.5, 8.3], "r²SCAN+rVV10": [6.0, 7.2, 8.0], "optB88-vdW": [6.4, 7.5, 8.3], "RPBE": [6.1, 7.3, 8.1], "range": [0.4, 0.3, 0.3], "range_without_RPBE": [0.4, 0.3, 0.3]}}, "backward": {"rev-vdW-DF2_zero_point_change_to_the_top_eV": -0.12, "rev-vdW-DF2_prefactor_over_the_top_at_300_°C_per_s": "2.1e+11", "log10_rate_constant_per_s": {"rev-vdW-DF2": [11.7, 11.6, 11.5], "r²SCAN+rVV10": [12.5, 12.3, 12.1], "optB88-vdW": [11.3, 11.3, 11.3], "RPBE": [9.5, 9.8, 10.0], "range": [3.0, 2.5, 2.1], "range_without_RPBE": [1.2, 1.0, 0.8]}}}, "in_rev-vdW-DF2": {"apart": {"RhF*": "Rh to 2 Al and 2 Rh", "H*": "H to 1 Al and 2 Rh", "Rh*": "Rh to 2 Al and 2 Rh", "HF*": "no bond to the slab"}, "along_the_path": {"before": {"eV_against_the_top_on_the_structures_mesh": -0.37, "parting_Rh1–F2_Å": 1.89, "forming_F2–H3_Å": 3.46, "bonded": "Rh to 2 Al and 2 Rh; H to 1 Rh"}, "top": {"eV_against_the_top_on_the_structures_mesh": 0.0, "parting_Rh1–F2_Å": 2.06, "forming_F2–H3_Å": 1.44, "bonded": "Rh to 2 Al and 2 Rh; H to 1 Rh"}, "after": {"eV_against_the_top_on_the_structures_mesh": -0.37, "parting_Rh1–F2_Å": 2.36, "forming_F2–H3_Å": 0.97, "bonded": "Rh to 2 Al and 2 Rh"}}, "at_the_top": {"bonds_to_the_slab_Å": {"Rh1–Al(s)": [2.33, 2.33], "Rh1–Rh(s)": [2.65, 2.9], "H3–Rh(s)": [1.73]}, "own_bonds_Å": {"Rh1–F2": 2.06}, "bader_charge_e": -1.1, "bader_charges_e": {"Rh1": -0.68, "F2": -0.62, "H3": 0.2}, "work_function_eV": {"clean": 5.05, "with_it": 5.46}, "d_band_centre_of_the_bonded_atoms_when_clean_eV": -1.61, "largest_move_of_a_slab_atom_Å": 0.12, "wavenumbers_cm-1": "588i 69 90 151 175 212 470 573 1034", "structure_Å": "Rh1 0.00 0.00 1.63; F2 1.34 -0.95 2.87; H3 1.81 -1.29 1.56; Al(s) 0.74 1.44 -0.04; Al(s) -1.11 -1.18 -0.04; Rh(s) -1.87 1.32 -0.14; Rh(s) 1.61 -1.14 -0.15"}}, "run_times": ["a search for a fragment's poses with the learned potential PET-MAD (66 atoms): 139 s on 16 vCPUs (AMD EPYC).", "a search for a step's saddles with the learned potential PET-MAD (67 atoms): 1,122 s on 16 vCPUs (AMD EPYC).", "rev-vdW-DF2 search for a saddle and its ends in our DFT code, with the learned potential PET-MAD choosing the steps (67 atoms): 398 s on 16 vCPUs (AMD EPYC).", "rev-vdW-DF2 relaxation of a slab in our DFT code (64 atoms): 21 s on 16 vCPUs (AMD EPYC).", "rev-vdW-DF2 single point on a slab in our DFT code, with a search for lower electronic states, 3 runs (64 to 67 atoms): 12 to 164 s each on 16 vCPUs (AMD EPYC).", "r²SCAN+rVV10 single point on a slab in our DFT code, with a search for lower electronic states, 2 runs (64 to 67 atoms): 72 to 85 s each on 16 vCPUs (AMD EPYC).", "optB88-vdW single point on a slab in our DFT code, with a search for lower electronic states, 2 runs (64 to 67 atoms): 21 to 35 s each on 16 vCPUs (AMD EPYC).", "RPBE single point on a slab in our DFT code, with a search for lower electronic states, 2 runs (64 to 67 atoms): 18 to 73 s each on 16 vCPUs (AMD EPYC, Intel Xeon).", "searches for saddles and their ends with a learned potential, and not DFT (67 atoms): 9 s on one shared H100.", "rev-vdW-DF2 force constants of an adsorbate by finite differences in our DFT code (67 atoms): 592 s on 16 vCPUs (Intel Xeon)."]}